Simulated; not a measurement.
{"formula": "PrRu4P12", "space_group": "Im-3", "property": "the elastic constants, and the bulk, shear and Young's moduli", "method": {"name": "small strains, starting from the crystal as relaxed in SCAN", "program": "VASP 6.6.1", "run_in": "SCAN", "as_run": ["VASP strained the relaxed crystal, in SCAN."], "in_general": "The cell is strained slightly along each independent direction, its atoms are relaxed, and the elastic constants are read from the stresses, in the ground state's own method and magnetic order. The moduli are Hill's means for a dense polycrystal at 0 K. They say how a perfect crystal gives at first, and nothing of when it yields or breaks. Our DFT code, VASP or ABINIT gives the forces and stresses, and our own scripts fit the constants to them. Outside our DFT code they also relax the atoms, and they correct VASP's stress for its cutoff.", "caveats": ["Our PAW files hold the 4f electrons of Pr in the core, as those of a trivalent ion, so its 4f moments and levels are left out unless a method treats that shell by name."]}, "notes": ["VASP strained the relaxed crystal, in SCAN."], "values": {"bulk_modulus_in_GPa": 178, "shear_modulus_in_GPa": 113, "Young's_modulus_in_GPa": 280}, "structure": {"cell": {"a": 8.047}, "sites": [["Pr", "2a", 0, 0, 0], ["Ru", "8c", 0.25, 0.25, 0.25], ["P", "24g", 0, 0.1435, 0.3587]], "relaxed_in": "SCAN", "starting_structure": "a calculated one from the Materials Project"}, "notes_on_the_results": {"notes": ["Elastic constants in GPa (atoms relaxed under strains of about 2%): C₁₁ = 324, C₁₂ = 105, C₄₄ = 115.", "A polycrystal, by Hill's mean: bulk modulus 178 GPa, shear modulus 113 GPa, Young's modulus 280 GPa, Poisson's ratio 0.24."]}, "run_times": {"this_calculation": ["The learned potential PET-OMat, finite-difference Hessian to precondition DFT's relaxation, 2 runs (17 atoms): 11 to 12 s each on 4 vCPUs (AMD EPYC).", "VASP, SCAN relaxation in a fixed cell for the elastic constants, 2 runs (17 atoms, 9×9×9 k-mesh): 19 min (3 steps) and 25 min (4 steps) on 32 vCPUs (AMD EPYC).", "Together these used 23 vCPU-hours."]}}